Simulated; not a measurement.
{"formula": "PbOsF6", "space_group": "P-1", "property": "altermagnetism and spin splitting", "method": {"name": "r²SCAN", "program": "dft", "known_error": "Its classing of a given order agreed with a second analysis for all 137 antiferromagnets in our tests, so it is as sure as the calculated order and structure."}, "notes": ["These values belong to the calculated collinear order, which may well not be the real one, and another order would have others.", "In the calculated order, spins are opposed in all of the Os–Os pairs at 4.66 Å and in none at 5.59 Å. The real crystal's pattern can be another.", "The values leave out spin–orbit coupling.", "The remaining notes are on the crystal's structure and ground state.", "The magnetic orders were compared without spin–orbit coupling, which is strong on Os, and can change which is lowest.", "r²SCAN can choose the wrong magnetic order, or give one to a crystal that really has none."], "caution": "The crystal's structure or ground state is in some doubt; see the notes after the results.", "values": {"is_altermagnet": false, "largest_spin_moment_within_a_sphere_μB": 1.0}, "structure": {"cell": {"a": 4.661, "b": 5.591, "c": 5.705, "alpha": 96.56, "beta": 106.9, "gamma": 113.24}, "sites": [["Pb", "1a", 0, 0, 0], ["Os", "1g", 0, 0.5, 0.5], ["F", "2i", 0.1011, 0.2573, 0.6796], ["F", "2i", 0.2348, 0.4641, 0.2739], ["F", "2i", 0.3664, 0.8243, 0.7654]], "relaxed_in": "r²SCAN", "starting_structure": "a calculated one, made by putting other elements into a structure from the Materials Project or the Crystallography Open Database and relaxing it with the learned potential PET-OMat"}, "ground_state": {"method": "r²SCAN", "program": "dft", "energy_above_hull_meV_per_atom": 76, "magnetic_order": "antiferromagnetic", "kind_of_order_is_decided_in_this_method": false}, "notes_on_the_results": {"notes": ["It isn't an altermagnet, since a translation takes one spin's atoms to the other's, which makes the two spins' bands the same at every k-point. None of the orders that were searched is one.", "The remaining notes are on the crystal's structure and ground state.", "The crystal's relaxation began in space group R-3 with 8 atoms in the primitive cell, and didn't keep that symmetry.", "The magnetic order is undecided, since the lowest states are too close to rank with confidence.", "Without a U, the gap in r²SCAN of a compound with moments on an open d shell can be several times too narrow."]}}